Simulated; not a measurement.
{"formula": "Fe2NiAl", "space_group": "F-43m", "property": "magnetocrystalline anisotropy and orbital moments", "method": {"name": "r²SCAN with spin–orbit coupling, by second variation with a local stand-in for r²SCAN's exchange–correlation kernel in the spins' response", "program": "dft", "known_error": "We haven't tested its orbital moments against measurements."}, "notes": ["Orbital moments are means over a site's atoms, within atomic spheres, in second variation, and positive where parallel to the atom's spin.", "The finest k-mesh has 729 points, with 39 empty bands and a smearing of 0.1 eV.", "An element's sites are numbered as they come in the structure.", "The remaining notes are on the crystal's structure and ground state.", "r²SCAN puts the magnetic metals Cr, Fe and Co too low in energy beside many of their compounds, so one that has been made can seem unstable, most of all where that element is among its competing phases.", "r²SCAN can give a metal moments that are too large, or that the real one lacks, and can choose the wrong order."], "structure": {"cell": {"a": 5.704}, "sites": [["Fe", "4a", 0, 0, 0], ["Fe", "4c", 0.25, 0.25, 0.25], ["Ni", "4b", 0.5, 0.5, 0.5], ["Al", "4d", 0.75, 0.75, 0.75]], "relaxed_in": "r²SCAN", "starting_structure": "a calculated one from the Open Quantum Materials Database"}, "values": {"anisotropy_constant_MJ_per_m3": null, "spin_magnetisation_T": 1.27, "orbital_moments_μB": {"spins along a": {"Fe1": 0.025, "Fe2": 0.038, "Ni": 0.03}}}, "measured": ["Measured: saturation moment per atom 1.115 μB (inverse Heusler, Hg2CuTi type, SQUID magnetometry)."], "ground_state": {"method": "r²SCAN", "program": "dft", "energy_above_hull_meV_per_atom": 50, "magnetic_order": "ferromagnetic"}, "notes_on_the_results": {"notes": ["Spin–orbit coupling is added to the collinear state by second variation. In r²SCAN the spin moments within atomic spheres are Fe1 2.00, Fe2 2.85, Ni 0.58, Al −0.08 μB.", "The crystal and its order are cubic, so to second order in the coupling no direction is favoured. The fourth-order constant that is left isn't calculated. In a metal it is usually some hundredths of a MJ/m³, but can be much more where an atom has a large orbital moment."]}, "run_times": {"this_property": ["r²SCAN single point with force-theorem magnetic anisotropy (4 atoms, 9×9×9 k-mesh, spin-polarised): 21 s on 4 vCPUs (AMD EPYC)."]}}